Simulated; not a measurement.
{"formula": "C15H16O2", "space_group": "P2_1", "property": "relaxed structure and formation energy", "method": {"name": "r²SCAN+rVV10", "program": "dft", "known_error": "On molecular and organic crystals with hydrogen in our tests, none with a Hubbard U, it put 14 formation energies 0.1 eV per atom below their measured enthalpies, and made volumes 5% too small, on average. Its competing phases and elements may have used any of our builds. Put on one zero, their energies agreed within 0.13 meV per atom in nine of ten, but about one magnetic run in fifty ended in another state."}, "notes": ["A learned potential took the relaxation's first steps, and DFT finished it. No distortion of lower symmetry was looked for, except any that an order of spins or orbitals brings, so the crystal may be unstable against one.", "The hull is built from a list of measured and predicted phases of these elements, in the same method. Most of those were relaxed by a learned potential and then loosely by DFT, which in a few left the potential's cell as it was.", "The formation energy leaves out zero-point energy, which matters with so much hydrogen.", "The cohesive energy is relative to free atoms, and not to free molecules.", "An organic compound can lie far above the hull and still keep, since its bonds change only over high barriers.", "The groups are judged by their atoms' distances, and leave out bonds to metals.", "A label such as C1 counts that element's sites, in the structure's order.", "The formation energy is relative to graphite, H₂ molecules and O₂ molecules.", "Our list of phases has no other structure of this formula, so none was compared.", "In a crystal of molecules, the gap in r²SCAN+rVV10 was typically 35 to 45% narrower than by G₀W₀ in our tests."], "values": {"formation_energy_eV_per_atom": -0.132, "energy_above_hull_meV_per_atom": 179, "cohesive_energy_eV_per_atom": 4.94, "band_gap_eV": 3.53, "gap_is_direct": false, "least_direct_gap_eV": 3.56, "density_g_per_cm3": 1.46, "volume_Å3_per_atom": 7.89, "magnetic_order": "none", "covalent_groups_of_non_metals_per_formula_unit": {"C15H16O2": 1}, "dimensions_of_bonding": 0, "is_polar": true, "nearest_neighbours_Å": {"C–H": 1.09, "C–O": 1.21, "C–C": 1.5}, "neighbours": {"C1 and C8": "1 O at 1.21 Å and 2 C at 1.51 Å", "C2, C4, C6, C7, C12 and C14": "1 H at 1.09 Å and 3 C at 1.51 to 1.59 Å", "C3, C9, C10, C13 and C15": "2 H at 1.09 to 1.10 Å (105 to 109° apart) and 2 C at 1.50 to 1.54 Å (C–C–C 95 to 114°)", "C5 and C11": "4 C at 1.50 to 1.61 Å", "H1, H2, H3, H4, H5, H6, H7, H8, H9, H10, H11, H12, H13, H14, H15 and H16": "1 C at 1.09 to 1.10 Å", "O1 and O2": "1 C at 1.21 Å"}, "lowest_mixture_of_other_formulas": [{"formula": "CH4", "space_group": "I-43m", "share_of_atoms": 0.455, "formation_energy_eV_per_atom": -0.258, "structure_is_from": "the Materials Project"}, {"formula": "C", "share_of_atoms": 0.364}, {"formula": "H2O", "space_group": "R-3", "share_of_atoms": 0.182, "formation_energy_eV_per_atom": -1.067, "structure_is_from": "the Materials Project"}], "energy_above_that_mixture_meV_per_atom": 179}, "structure": {"cell": {"a": 8.103, "b": 7.51, "c": 8.835, "beta": 104.47}, "sites": [["C", "2a", 0.0148, 0, 0.2839], ["C", "2a", 0.0453, 0.5598, 0.8845], ["C", "2a", 0.1019, 0.5133, 0.4712], ["C", "2a", 0.1364, 0.7372, 0.8677], ["C", "2a", 0.1358, 0.5262, 0.6462], ["C", "2a", 0.2, 0.4374, 0.9732], ["C", "2a", 0.2286, 0.6904, 0.7384], ["C", "2a", 0.2346, 0.2997, 0.8603], ["C", "2a", 0.2663, 0.5362, 0.4191], ["C", "2a", 0.2813, 0.7478, 0.0152], ["C", "2a", 0.292, 0.4026, 0.7361], ["C", "2a", 0.3543, 0.5643, 0.9951], ["C", "2a", 0.3683, 0.2926, 0.6278], ["C", "2a", 0.3792, 0.5709, 0.8255], ["C", "2a", 0.4045, 0.3974, 0.4904], ["H", "2a", 0.0086, 0.6141, 0.4161], ["H", "2a", 0.0556, 0.0666, 0.0539], ["H", "2a", 0.0424, 0.3841, 0.4343], ["H", "2a", 0.0528, 0.8525, 0.8412], ["H", "2a", 0.1783, 0.379, 0.0793], ["H", "2a", 0.2381, 0.7621, 0.1223], ["H", "2a", 0.2377, 0.5321, 0.2917], ["H", "2a", 0.2545, 0.8041, 0.6711], ["H", "2a", 0.2799, 0.1831, 0.5842], ["H", "2a", 0.3138, 0.6705, 0.4514], ["H", "2a", 0.369, 0.8562, 0.0094], ["H", "2a", 0.4172, 0.3009, 0.401], ["H", "2a", 0.4658, 0.5221, 0.0851], ["H", "2a", 0.4858, 0.2302, 0.6949], ["H", "2a", 0.4718, 0.9632, 0.4716], ["H", "2a", 0.5081, 0.6028, 0.8176], ["O", "2a", 0.1564, 0.9505, 0.3516], ["O", "2a", 0.22, 0.1395, 0.8679]], "relaxed_in": "r²SCAN+rVV10", "before_relaxation": {"source": "a measured one from the Crystallography Open Database", "space_group": "P2_1", "cell": {"a": 8.199, "b": 7.653, "c": 8.986, "beta": 104.01}, "sites": [["C", "2a", 0.0133, 0, 0.2854], ["C", "2a", 0.0443, 0.5598, 0.8796], ["C", "2a", 0.1044, 0.5095, 0.4742], ["C", "2a", 0.1357, 0.7335, 0.863], ["C", "2a", 0.1366, 0.5247, 0.6461], ["C", "2a", 0.196, 0.4398, 0.9671], ["C", "2a", 0.2274, 0.6859, 0.7354], ["C", "2a", 0.2308, 0.3032, 0.8578], ["C", "2a", 0.2653, 0.5276, 0.4202], ["C", "2a", 0.2773, 0.7444, 0.0073], ["C", "2a", 0.2893, 0.4034, 0.7348], ["C", "2a", 0.3488, 0.5637, 0.9888], ["C", "2a", 0.3686, 0.2952, 0.6302], ["C", "2a", 0.3755, 0.5684, 0.8226], ["C", "2a", 0.4054, 0.3989, 0.4965], ["H", "2a", 0.0242, 0.6015, 0.4256], ["H", "2a", 0.0485, 0.0718, 0.0665], ["H", "2a", 0.0524, 0.3946, 0.4414], ["H", "2a", 0.0615, 0.8389, 0.8414], ["H", "2a", 0.1796, 0.3902, 0.0654], ["H", "2a", 0.2359, 0.7547, 0.1017], ["H", "2a", 0.2389, 0.5096, 0.3078], ["H", "2a", 0.2561, 0.7844, 0.6731], ["H", "2a", 0.2924, 0.1971, 0.5885], ["H", "2a", 0.3081, 0.6483, 0.441], ["H", "2a", 0.3577, 0.8396, 0.003], ["H", "2a", 0.424, 0.3157, 0.4179], ["H", "2a", 0.4494, 0.5291, 0.0708], ["H", "2a", 0.475, 0.2446, 0.6912], ["H", "2a", 0.489, 0.9653, 0.4657], ["H", "2a", 0.4906, 0.5982, 0.8113], ["O", "2a", 0.1524, 0.9484, 0.35], ["O", "2a", 0.2182, 0.1462, 0.868]]}}, "measured": ["Measured at 100 K: a = 8.199 Å, b = 7.653 Å, c = 8.986 Å and β = 104.01° (Kotha et al., IUCrData, 2016; COD 1543736). The relaxed volume is 4.8% smaller. In the measured cell, the relaxed fractional coordinates put every atom but H within 0.08 Å of its measured place, and every H within 0.22 Å. A measured place of H is often rough, above all where it was found with X-rays, which hardly see H and put it too near the atom that it is bonded to."], "notes_on_the_results": {"notes": ["The strongest bonds, judged by their lengths, form separate C₁₅H₁₆O₂ groups, and the shortest contact between those is H–H at 2.14 Å. Between atoms other than H it is C–O at 3.10 Å.", "No moments survive from a start with parallel spins.", "The band gap is indirect, from the zone-boundary point k = (0.5, 0, 0) to Γ. The least direct gap lies at a point near k = (0.3, 0, −0.13). Here k is in the reciprocal axes of the conventional cell."]}, "run_times": {"relaxation_and_ground_state": ["The learned potential PET-MAD, first guess at the structure, which DFT may not use (66 atoms): 41 s on 4 vCPUs (AMD EPYC).", "r²SCAN+rVV10 single point (66 atoms, 3×3×3 k-mesh, spin-polarised): 29 s on 16 vCPUs (AMD EPYC).", "r²SCAN+rVV10 relaxation, 2 runs (66 atoms): 33 s (80 k-points, 2 steps) and 36 s (3×3×3 k-mesh, 11 steps) on 16 vCPUs (AMD EPYC).", "r²SCAN+rVV10 single point with band energies, 2 runs (66 atoms, 3×3×3 k-mesh): 24 s (bands at 28 k-points) and 29 s (bands at 57 k-points) on 16 vCPUs (AMD EPYC).", "Together these used 43 vCPU-minutes."]}}